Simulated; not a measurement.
{"film": "amorphous SiOₓ with x = 1.75", "guest": "Pd", "charge": "0", "method": "Plane-wave PAW DFT in our DFT code, at Γ, in fixed periodic cells with one added atom of the guest. Many starts were proposed by a learned potential, and r²SCAN found every structure here, with a cutoff of 330 eV, coarse grids and a held total spin. Energies are single points at those structures, with a free spin and the program's search for lower electronic states, in r²SCAN, r²SCAN+rVV10 and PBEsol at 570 eV, and in HSE06 and DD-PBE0 at 510 eV. (The cutoffs are smooth, and the program's warnings quote their upper ends, 10% higher.) Another method may prefer another site, spin or path than r²SCAN's. DD-PBE0 is PBE0 with 1/ε∞ of exact exchange, here 0.43. A full shell with a wide gap was tested for a magnetic state only in r²SCAN. There is no spin–orbit coupling, and no thermal or zero-point term. A cell's highest filled and lowest empty Kohn–Sham levels are given where they lie at the guest, shifted for its images, which can put them outside the gap.", "cells": "The film is modelled by 5 periodic cells, with no surface, which were chosen from 12 for a low energy and a wide gap. Each was built from chosen groups, with no dangling bond, by Wooten, Winer and Weaire's bond switching on our own rough springs, at a chosen 2.2 g/cm³, so its chemistry is assumed, and a deposited film has more defects. The learned potential PET-MAD-S 1.6 then relaxed each, with or without a brief anneal, and kept whichever of 30 or more local disturbances lowered it, and r²SCAN+rVV10 relaxed it to zero stress. This record uses 2 of them.", "check_against_measurements": "This film and charge haven't been checked. In the method's main check, which it missed, singly charged ions' barriers in SiO₂ and As₂Se₃ were about a quarter too low. Six looser comparisons were from 56% too low to 31% too high, and four disputed or doubtful measurements were missed by factors of 2 to 9.", "known_errors": "Cells' barriers scatter by a median 21% of their mean. A missed chain leaves a barrier too high, and a missed site too low. Searched twice as hard from another seed, 11 barriers under 2.8 eV moved by a mean of 7% (37% at worst). Higher ones are usually too high: 11 moved by a mean of 12% (39% at worst), mostly downwards. The RPA, at r²SCAN's structures, differed from 113 full shells' barriers by a mean of 4%, and VASP's r²SCAN from 14 barriers by 1%. In cells four times as large, 9 barriers at charge +1 moved by a mean of 1.4%, and 3 other saddles weren't found again. Real films have rarer and deeper traps, and other defects, than a few small cells do.", "film_alone": {"atoms_in_a_cell": {"Si": 40, "O": 70}, "density_g_per_cm3": 2.28, "r²SCAN_permittivity_at_Γ_as_a_median_of_three_cells": {"static": 4.16, "optical": 2.35}, "gap_at_Γ_eV": {"r²SCAN": 4.88, "r²SCAN+rVV10": 4.83, "PBEsol": 4.38, "HSE06": 5.78, "DD-PBE0": 8.06}}, "definitions": "A cell's barrier is the highest top on the lowest chain of hops found that takes the guest from its lowest site to a site at least 10 Å away, and counts from the lowest site. The search, in r²SCAN, pulled the guest from the low sites in many directions, ran elastic bands between some of them, converged the saddles that mattered, and relaxed to both sides of each. The other methods were run only at the first site and r²SCAN's one or two highest tops, so they can miss their own highest. It's that atom's own barrier, with no field and no other defect. The charge is the whole cell's, and the barrier has no correction for its images. The film's strain energy is that of its atoms as they stand, with the guest taken away, over the untouched film. Its lasting change compares the last site with the first, each emptied and relaxed. Two of the film's atoms count as bonded up to 0.33 Å over their covalent radii's sum, unless both are Si, Ge, B or P and they share two or more N, O or C neighbours. A bond is listed as broken or made only if their distance also changes by over 0.5 Å, and a metal's contacts with metals, Si or Ge aren't listed.", "this_charge's_mean_energy_over_the_stablest_at_mid-gap_eV": {"r²SCAN": 0.0, "HSE06": 0.0}, "mean_barrier_eV": {"r²SCAN": 2.22, "r²SCAN+rVV10": 2.23, "PBEsol": 2.26, "HSE06": 2.04, "DD-PBE0": 2.01}, "methods_spread_percent_of_r²SCAN's": 11, "methods_agree_on_the_cells'_order": true, "rates": {"about": "log₁₀ of the rate a second of such a move, from each method's mean barrier, with an assumed prefactor of 10¹³ a second, no field, and the film and the charge unchanged. An error of 0.2 eV is 1.5 powers of ten at 400 °C.", "100 °C": {"r²SCAN": -17.0, "r²SCAN+rVV10": -17.1, "PBEsol": -17.5, "HSE06": -14.6, "DD-PBE0": -14.1, "r²SCAN's_slowest_and_fastest_cells": [-25.6, -8.3]}, "400 °C": {"r²SCAN": -3.6, "r²SCAN+rVV10": -3.7, "PBEsol": -3.9, "HSE06": -2.3, "DD-PBE0": -2.0, "r²SCAN's_slowest_and_fastest_cells": [-8.4, 1.2]}}, "by_cell": {"cell 1": {"search": "6 paths that a learned potential proposed, 238 pulls (8 of them drawing together atoms of the film that had lost a bond) and 57 bands met 88 sites and 30 converged saddles, in 11,145 force calls, until nothing was left to try.", "barrier_eV": {"r²SCAN": 2.86, "r²SCAN+rVV10": 2.84, "PBEsol": 2.85, "HSE06": 2.68, "DD-PBE0": 2.55}, "r²SCAN": {"lowest_site": {"film's_bonds_changed": {"broken": {"Si–O": 1, "Si–Si": 1}, "made": {"Si–O": 1}}, "neighbours_Å": "Si 2.22, Si 2.23, O 2.30, O 2.50", "cell's_moment_μB": 0, "highest_filled_level": {"over_the_film's_valence_edge_eV": 1.02, "share_on_the_guest": 0.45}, "lowest_empty_level": {"over_the_film's_valence_edge_eV": 4.9, "share_on_the_guest": 0.23}, "film's_strain_energy_eV": 2.34, "atoms_within_3.6_Å_of_the_guest_xyz": "Si 0.29 0.82 -2.04; Si -0.27 -2.09 -0.71; O -0.75 -0.76 2.04; O -0.27 2.42 0.56; O 2.26 1.74 0.58; O -0.17 -2.96 0.68; O 1.72 1.66 -2.04; Si -2.15 0.03 2.37; Si -0.28 -2.37 2.16; O -1.76 -2.37 -1.31; Si 1.18 2.79 1.18; Si -1.88 2.64 0.66; O -2.28 1.56 1.82; Si 2.88 1.47 -0.92; O -2.45 2.21 -0.79; O 0.77 -2.88 -1.68; Si -1.50 2.27 -2.14; O 0.21 0.01 -3.45"}, "highest_top": {"distance_from_the_lowest_site_Å": 3.7, "film's_bonds_changed_since_then": {"made": {"Si–Si": 1}}, "neighbours_Å": "O 2.27, O 2.27, O 2.63, Si 2.69", "cell's_moment_μB": 0, "highest_filled_level": {"over_the_film's_valence_edge_eV": 2.12, "share_on_the_guest": 0.87}, "film's_strain_energy_eV": 1.08, "atoms_within_3.6_Å_of_the_guest_xyz": "O 1.32 0.00 -1.85; O -0.61 1.62 1.47; O 0.36 -2.55 0.53; Si 0.31 -1.80 1.98; Si -2.05 1.86 0.70; O 1.55 -0.81 2.26; O -1.08 -1.13 2.55; O -2.93 0.51 0.63; O -1.79 2.35 -0.81; O 3.06 0.02 0.14; Si 2.61 0.24 1.66; Si 2.77 0.58 -1.34; O 2.08 1.79 1.68; Si 0.41 -0.06 -3.21; Si 0.67 2.50 2.01; O -0.70 1.12 -3.04"}, "hops": [{"top_eV": 2.86, "neighbours_at_the_top_Å": "O 2.27, O 2.27, O 2.63, Si 2.69", "next_site_eV": 2.2, "neighbours_there_Å": "O 2.45, O 2.49, Si 2.53, Si 2.84", "guest_moves_Å": 8.5, "film's_largest_move_Å": 1.0, "lesser_sites_passed": 4}, {"top_eV": 2.41, "neighbours_at_the_top_Å": "O 2.40, O 2.45, Si 2.45, Si 2.65", "next_site_eV": 1.4, "neighbours_there_Å": "Si 2.22, Si 2.24, O 2.39", "guest_moves_Å": 4.6, "film's_largest_move_Å": 0.8, "lesser_sites_passed": 2}, {"top_eV": 2.41, "neighbours_at_the_top_Å": "O 2.32, Si 2.38, O 2.55, O 2.58, Si 2.62", "next_site_eV": 1.69, "neighbours_there_Å": "Si 2.22, Si 2.24, O 2.36", "guest_moves_Å": 2.3, "film's_largest_move_Å": 1.8, "lesser_sites_passed": 1}], "film's_bonds_changed_at_the_end": {"broken": {"Si–Si": 1}, "made": {"Si–Si": 1}}, "lasting_change_in_the_film_eV": 0.0}}, "cell 2": {"search": "415 pulls and 24 bands met 63 sites and 33 converged saddles, in 12,336 force calls, of which the last 3,785 gained little or nothing.", "barrier_eV": {"r²SCAN": 1.58, "r²SCAN+rVV10": 1.62, "PBEsol": 1.68, "HSE06": 1.4, "DD-PBE0": 1.48}, "r²SCAN": {"lowest_site": {"film's_bonds_changed": "none", "neighbours_Å": "Si 2.25, Si 2.26, O 2.40", "cell's_moment_μB": 0, "highest_filled_level": {"over_the_film's_valence_edge_eV": 0.96, "share_on_the_guest": 0.52}, "film's_strain_energy_eV": 1.9, "atoms_within_3.6_Å_of_the_guest_xyz": "Si -0.73 1.35 -1.65; Si -2.16 0.33 0.55; O 1.61 -1.68 0.59; O -2.23 -0.56 1.91; O -0.48 0.41 -2.97; Si 0.55 -2.58 1.53; O 1.69 2.57 0.33; Si 0.92 2.89 -1.10; O -3.17 -0.33 -0.55; Si -1.11 -1.39 2.71; Si 3.09 -1.11 1.09; O -2.85 1.73 1.09; O 2.67 -0.23 2.34"}, "highest_top": {"distance_from_the_lowest_site_Å": 8.1, "film's_bonds_changed_since_then": "none", "neighbours_Å": "O 2.42, Si 2.56, O 2.64, Si 2.78", "cell's_moment_μB": 0, "highest_filled_level": {"over_the_film's_valence_edge_eV": 1.58, "share_on_the_guest": 0.88}, "lowest_empty_level": {"over_the_film's_valence_edge_eV": 3.81, "share_on_the_guest": 0.49}, "film's_strain_energy_eV": 0.27, "atoms_within_3.6_Å_of_the_guest_xyz": "O -1.83 0.21 1.58; Si -0.72 -0.81 2.32; O -0.44 -2.19 1.41; O 0.33 -2.34 -1.33; O 2.14 0.39 1.63; Si -0.80 -2.65 -0.15; Si 1.06 0.62 2.82; Si -2.69 1.57 1.65; O -3.22 -0.70 -1.30; O 0.66 2.19 2.72"}, "hops": [{"top_eV": 0.67, "neighbours_at_the_top_Å": "Si 2.26, Si 2.56, Si 2.58, O 2.59, O 2.60, O 2.62", "next_site_eV": 0.33, "neighbours_there_Å": "Si 2.21, Si 2.23, O 2.43", "guest_moves_Å": 0.9, "film's_largest_move_Å": 1.2}, {"top_eV": 1.27, "neighbours_at_the_top_Å": "Si 2.43, O 2.56, O 2.59, Si 2.61, Si 2.61, O 2.63", "next_site_eV": 0.92, "neighbours_there_Å": "Si 2.19, O 2.23, Si 2.23", "guest_moves_Å": 4.1, "film's_largest_move_Å": 0.9, "lesser_sites_passed": 1}, {"top_eV": 1.41, "neighbours_at_the_top_Å": "Si 2.25, Si 2.29, Si 2.33, O 2.38, O 2.44, Si 2.47", "next_site_eV": 0.14, "neighbours_there_Å": "Si 2.21, Si 2.21, O 2.34, O 2.44", "guest_moves_Å": 2.1, "film's_largest_move_Å": 1.2}, {"top_eV": 1.32, "neighbours_at_the_top_Å": "Si 2.19, Si 2.19, Si 2.56, O 2.60, Si 2.69", "next_site_eV": 0.46, "neighbours_there_Å": "Si 2.22, Si 2.23, O 2.56, O 2.57, Si 2.79", "guest_moves_Å": 3.1, "film's_largest_move_Å": 1.2}, {"top_eV": 1.18, "neighbours_at_the_top_Å": "O 2.51, O 2.61", "next_site_eV": 0.21, "neighbours_there_Å": "Si 2.22, Si 2.25, O 2.52", "guest_moves_Å": 3.0, "film's_largest_move_Å": 1.0}, {"top_eV": 1.58, "neighbours_at_the_top_Å": "O 2.42, Si 2.56, O 2.64, Si 2.78", "next_site_eV": 0.33, "neighbours_there_Å": "Si 2.21, Si 2.23, O 2.43", "guest_moves_Å": 6.4, "film's_largest_move_Å": 0.8, "lesser_sites_passed": 3}], "film's_bonds_changed_at_the_end": {"broken": {"Si–Si": 1}}, "lasting_change_in_the_film_eV": 0.0}}}, "run_times": ["further relaxations at one charge, in r²SCAN at the searches' cutoff, in our DFT code, 2 runs (111 atoms): 75 to 96 s each on one H100.", "a stretch of the search for hops, in r²SCAN at the searches' cutoff, in our DFT code, 4 runs (111 atoms): 45 to 1,377 s each on one H100.", "searches for saddles and their ends with a learned potential, and not DFT, 2 runs (111 atoms): 252 to 414 s each on one shared H100.", "saddles from proposed paths, in r²SCAN at the searches' cutoff, in our DFT code (111 atoms): 87 s on one H100.", "bands that could complete a lower chain, in r²SCAN at the searches' cutoff, in our DFT code, 2 runs (111 atoms): 25 to 42 s each on one H100.", "single points in r²SCAN, with the search for lower states, in our DFT code, 6 runs (110 to 111 atoms): 158 to 525 s each on 8 vCPUs (AMD EPYC 9755).", "single points in r²SCAN, then r²SCAN+rVV10, then PBEsol, with the search for lower states, in our DFT code, 5 runs (111 atoms): 194 to 387 s each on 8 vCPUs (AMD EPYC 9755).", "single points in HSE06, then DD-PBE0, with the search for lower states, in our DFT code, 5 runs (111 atoms): 28 to 34 s each on one H100.", "relaxations of the film with the guest taken out, in r²SCAN at the searches' cutoff, in our DFT code, 2 runs (110 atoms): 245 to 254 s each on 4 vCPUs (AMD EPYC 9755)."]}